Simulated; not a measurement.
{"formula": "Sr3Cu2O6", "space_group": "I4/mmm", "property": "orbital make-up of the electronic states", "method": {"name": "r²SCAN, with Löwdin's projections of the states", "program": "our DFT code", "known_error": "In our tests on 61 crystals, our DFT code and VASP agreed within 0.05 eV on a centre and 1 point on a share nine times in ten, but another choice of orbitals often changes a share by 10 to 60% of itself, and typically moves a centre by 0.1 eV, or by 0.3 for an early metal's d and 0.7 for a metal's p."}, "notes": ["Our DFT code projects the states on free atoms' orbitals, made orthogonal by Löwdin's method, and our own script averages over energy, so counts and shares are approximate.", "A shell's centre is the mean energy of the middle 80% of its filled states, over all its element's atoms, and its marks are the means around their 10% and 90% points. Its count includes its share of the bonds, so a formally empty shell has one too.", "What a shell has below the lowest energy that is counted, as in the 2s bands of N, O and F, is left out, so its count can be short.", "Energies are from the Fermi level, and states are counted down to −12 eV. A shell may have gaps between its marks, so its centre is a mean and needn't be a level. Weight in a distant band can pull a mark far out, and the centre too.", "Densities of states are of both spins, and are converged to about 5%, except beside narrow peaks and in dips. Those at the Fermi level are averaged over about 0.1 eV, so beside a steep edge they take in its tail.", "The rest of the states lies in shells that aren't named, such as most elements' outer s, or in no orbital, as between the atoms. Most metals' empty p shells aren't projected on, so their neighbours' counts and shares take in part of that weight.", "The empty d shell of Sr is projected on for the shares, and not for the counts.", "The d shell of Sr is wide enough to take in part of the neighbours' states, so its weight at the Fermi level can be too high.", "The remaining notes are on the crystal's structure and ground state.", "Without a U, r²SCAN can turn an insulating oxide or halide with moments into a metal.", "r²SCAN can give a metal moments that are too large, or that the real one lacks, and can choose the wrong order."], "structure": {"cell": {"a": 3.844, "c": 19.873}, "sites": [["Sr", "2a", 0, 0, 0], ["Sr", "4e", 0, 0, 0.1791], ["Cu", "4e", 0, 0, 0.401], ["O", "4e", 0, 0, 0.3035], ["O", "8g", 0, 0.5, 0.0861]], "relaxed_in": "r²SCAN", "starting_structure": "a calculated one from the Alexandria database"}, "values": {"filled_shells": {"Cu 3d": {"electrons_per_atom": 9.0, "centre_eV": -3.68, "lower_mark_eV": -5.3, "upper_mark_eV": -1.3}, "O 2p": {"electrons_per_atom": 5.2, "centre_eV": -2.47, "lower_mark_eV": -5.1, "upper_mark_eV": -0.9}}, "states_at_the_fermi_level_per_eV_per_atom": 0.17, "mean_states_per_eV_per_atom_in_ranges_from_the_fermi_level": {"−1.5 to 0 eV": 0.78, "−0.3 to 0 eV": 0.13, "0 to 0.3 eV": 0.25, "0 to 1.5 eV": 0.21}, "shares_at_the_fermi_level_percent": {"O 2p": 59, "Cu 3d": 32, "Sr 4d": 3, "the rest": 5}, "states_at_the_fermi_level_per_eV_per_atom_of_its_element": {"Sr 4d": 0.02, "Cu 3d": 0.3, "O 2p": 0.18}}, "ground_state": {"method": "r²SCAN", "program": "our DFT code", "energy_above_hull_meV_per_atom": 62, "magnetic_order": "antiferromagnetic"}, "notes_on_the_results": {"notes": ["Within 1.5 eV of the Fermi level the density of states, per eV and atom and averaged over about 0.1 eV, is highest (1.79) at −1.40 eV. It stays above half of that from −2.03 to −0.88 eV, which reaches beyond those 1.5 eV. Within 1.5 eV of the Fermi level it is lowest (0.094) at the upper end of that range."]}, "run_times": {"this_property": ["Our DFT code, r²SCAN single point with density of states, 2 runs (22 atoms, 7×7×7 k-mesh, 2,028-point k-mesh for the density of states, spin-polarised): 95 s to 2.1 min each on 16 vCPUs (AMD EPYC).", "Of these, the runs added for the analysis of the shells (methods run: r²SCAN) used 25 vCPU-minutes.", "Of these, the runs added for the analysis of the Fermi level (methods run: r²SCAN) used 34 vCPU-minutes.", "A calculation may also rest on runs that weren't added for it."]}}